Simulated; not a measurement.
{"formula": "HgBrF5", "space_group": "C2/c", "property": "relaxed structure and formation energy", "method": {"name": "r²SCAN+rVV10", "program": "dft", "known_error": "On crystals of molecules or chains in our tests, it missed measured formation enthalpies by 0.07 eV per atom and volumes by 3% on average; but in 131 F-rich crystals, r²SCAN+rVV10, mostly without a U, made every volume smaller than the measured one, by 6% on average. Its competing phases and elements may have used any of our builds. Put on one zero, their energies agreed within 0.13 meV per atom in nine of ten, but about one magnetic run in fifty ended in another state."}, "notes": ["The values with spin–orbit coupling rest on a further run, with no atom moved. All the others leave it out.", "The hull is built from a list of measured and predicted phases of these elements, in the same method. Most of those were relaxed by a learned potential and then loosely by DFT, which in a few left the potential's cell as it was.", "A label such as F1 counts that element's sites, in the structure's order.", "The formation energy is relative to solid Hg, solid Br₂ and F₂ molecules.", "The gap of a halide in r²SCAN+rVV10 is typically 25 to 35% too narrow, by our tests."], "structure": {"cell": {"a": 6.313, "b": 7.314, "c": 8.344, "beta": 93.99}, "sites": [["Hg", "4a", 0, 0, 0], ["Br", "4e", 0, 0.4727, 0.25], ["F", "4e", 0, 0.9519, 0.25], ["F", "8f", 0.1395, 0.2879, 0.3751], ["F", "8f", 0.1551, 0.3586, 0.8946]], "relaxed_in": "r²SCAN+rVV10", "before_relaxation": {"source": "a calculated one from the Alexandria database", "space_group": "P-1", "cell": {"a": 5.486, "b": 5.556, "c": 8.448, "alpha": 75.71, "beta": 88.59, "gamma": 79.94}, "sites": [["Hg", "1a", 0, 0, 0], ["Hg", "1b", 0, 0, 0.5], ["Br", "2i", 0.447, 0.4496, 0.25], ["F", "2i", 0.0796, 0.052, 0.7579], ["F", "2i", 0.1706, 0.497, 0.1101], ["F", "2i", 0.2591, 0.6098, 0.5972], ["F", "2i", 0.3512, 0.1257, 0.3659], ["F", "2i", 0.4885, 0.2382, 0.8751]]}}, "values": {"formation_energy_eV_per_atom": -1.225, "energy_above_hull_meV_per_atom": 35, "cohesive_energy_eV_per_atom": 2.18, "band_gap_eV": 2.29, "gap_is_direct": false, "least_direct_gap_eV": 2.52, "density_g_per_cm3": 6.49, "volume_Å3_per_atom": 13.73, "magnetic_order": "none", "formation_energy_with_spin_orbit_eV_per_atom": -1.216, "band_gap_with_spin_orbit_eV": 2.25, "least_direct_gap_with_spin_orbit_eV": 2.52, "dimensions_of_bonding": 1, "is_polar": false, "nearest_neighbours_Å": {"Br–F": 1.89, "Hg–F": 2.12}, "neighbours": {"Hg": "6 F (2 at 2.12, 2 at 2.51 and 2 at 2.53 Å, the nearest two 180° apart) [4 more F at 2.89 to 2.95 Å]", "Br": "4 F (2 at 1.89 and 2 at 1.94 Å) [BrF₄ square, angles 85 to 101°]", "F1": "2 Hg at 2.12 Å (161° apart)", "F2": "1 Br at 1.89 Å and 1 Hg at 2.53 Å (Br–F–Hg 131°)", "F3": "1 Br at 1.94 Å and 1 Hg at 2.51 Å (Br–F–Hg 110°)"}, "lowest_mixture_of_other_formulas": [{"formula": "BrF3", "space_group": "Cmc2_1", "share_of_atoms": 0.571, "formation_energy_eV_per_atom": -0.96, "structure_is_from": "the Materials Project"}, {"formula": "HgF2", "space_group": "Pnma", "share_of_atoms": 0.429, "formation_energy_eV_per_atom": -1.662, "structure_is_from": "the Materials Project"}], "energy_above_that_mixture_meV_per_atom": 35}, "notes_on_the_results": {"notes": ["DFT reaches this structure both by itself and after a learned potential has taken the relaxation's first steps. No distortion of lower symmetry was looked for, except any that an order of spins or orbitals brings, so the crystal may be unstable against one.", "The crystal's relaxation began in space group P-1 with 14 atoms in the primitive cell, and ended within 0.03 Å of the higher symmetry of space group C2/c.", "Through its 6 F, Hg shares corners with 2 Hg (Hg–F–Hg 161°) and 4 Br. Through its 4 F, Br shares corners with 4 Hg.", "The strongest bonds, judged by their lengths, form chains and separate BrF₄ groups, and the shortest contact between those is F–F at 2.49 Å. That joins two of one kind of part, and not parts of different kinds.", "The HgF₂ in the mixture lies 8 meV per atom below a measured form, which is in space group Fm-3m (COD 1010580).", "Another structure of this formula, one from Alexandria in space group P-1, is level with the crystal, and has nearly the same volume.", "No moments survive from a start with parallel spins.", "The band gap is indirect, from the zone-boundary point k = (0, 1, 0) to Γ. The least direct gap lies at Γ. Here k is in the reciprocal axes of the conventional cell."]}, "run_times": {"relaxation_and_ground_state": ["The learned potential PET-MAD, first guess at the structure, which DFT may not use (14 atoms): 20 s on 4 vCPUs (AMD EPYC).", "r²SCAN+rVV10 single point, 2 runs (14 atoms, 48 k-points, spin-polarised): 7 to 9 s each on 16 vCPUs (Intel Xeon).", "r²SCAN+rVV10 single point (14 atoms, 32 k-points): 7 s on 4 vCPUs (Intel Xeon).", "r²SCAN+rVV10 relaxation, 7 runs (14 atoms): from 6 s (60 k-points, 2 steps) to 22 s (60 k-points, 14 steps) on 16 vCPUs, summing to 92 s.", "r²SCAN+rVV10 single point with band energies, 3 runs (14 atoms, 60 k-points): from 4 s (bands at 29 k-points) to 10 s (bands at 196 k-points) on 16 vCPUs (Intel Xeon), summing to 21 s.", "r²SCAN+rVV10+SOC single point with band energies (14 atoms, 32 k-points, bands at 14 k-points): 11 s on 16 vCPUs (Intel Xeon).", "Together these used 39 vCPU-minutes."]}}